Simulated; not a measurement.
{"material": "Fm-3m HfN(100) on Im-3m Ir₃Ge₇(100)", "family": "joints between two conductors", "design": {"substrate": "Ir3Ge7", "film": "HfN", "fit": 1}, "method": "One abrupt interface between two stoichiometric slabs in vacuum, at 0 K, with the film strained to the substrate. Indices are on the axes of each space group's standard setting. Each crystal was relaxed beforehand in r²SCAN+rVV10 in VASP. The learned potential PET-MAD ranked its faces and endings, and with D3 chose the arrangement, and but for magnetic metals and some other magnets set the film's thinning and inner displacements and each slab's far face, which DFT holds as they are. r²SCAN+rVV10 in our DFT code (PAW, 480 eV, dipole correction) relaxed up to 6 Å on each side of the interface, and the same atoms of each slab alone, for up to three pairs of endings. The values are those of the pair with the highest work of separation less the cost of its two cuts, which is the potential's less what the bare slabs gain in DFT.", "check_against_measurements": {"summary": "The works were compared with published values for 30 pairs. The 6 pairs of solid elements, whose values rest on estimated surface energies, were 0.27 J/m² off (root mean square), but the 24 of a metal on a carbide, nitride or boride, mostly measured as liquid drops and then raised by 28% (the median by which the solid metals' calculated surface energies exceed their liquids' measured surface tensions), were 1.3 J/m² too high on average, and their differences hardly beat predicting none (1.15 against 1.26 J/m²). The work functions of 41 faces, nearly all of elements, were 0.31 eV off, and 0.11 eV too low on average. Works between other compounds, and the distance, are unchecked. About a fifth of the library was added after this comparison: most of its magnets, ordered alloys and semimetals, every crystal of over 24 atoms, and those with Pr, Nd or a noble gas.", "properties": {"work of separation": {"bar": "missed, with an error in a change of 1.18 J/m², against a bar of 0.45 and 1.44 for predicting no change", "least_change_taken_as_resolved": "1.45 J/m²"}, "contact potential": {"bar": "missed, with an error in a change of 0.41 eV, against a bar of 0.30 and 0.82 for predicting no change", "least_change_taken_as_resolved": "0.45 eV"}}}, "warnings": ["Nothing tests how far the two crystals would react in time, or whether this interface could be grown. Other faces, endings or oxygen contents can give very different values."], "caution": "Some of these results are doubtful; see the notes after them.", "substrate": {"formula": "Ir3Ge7", "space_group": "Im-3m", "lattice_lengths_A": [8.674, 8.674, 8.674], "face": "(100)", "cells_in_the_ending": 1, "outer_planes_before_relaxing": "Ge, IrGe₄ at 0.7 Å, Ir₄Ge₄ at 2.2 Å (the cut goes through a plane of Ge₂, and leaves it partly filled, with Ge)", "on_the_relaxed_bare_face": "each element's outermost atom lies at a depth of 0.0 Å for Ge and 1.3 Å for Ir", "bare_work_function_eV": 4.57}, "film": {"formula": "HfN", "space_group": "Fm-3m", "lattice_lengths_A": [4.514, 4.514, 4.514], "face": "(100)", "cells_in_the_ending": 1, "outer_planes_before_relaxing": "HfN, HfN at 2.3 Å", "on_the_relaxed_bare_face": "each element's outermost atom lies at a depth of 0.0 Å for N and 0.2 Å for Hf", "note": "The lattice lengths are the unstrained crystal's, and the bare levels the strained film's.", "bare_work_function_eV": 2.65}, "fit": "8 cells of HfN(100) on 1 of Ir₃Ge₇(100), with [010] along [001], in 75.2 Å² and 156 atoms; the film is strained by −3.9% and −3.9% in the plane and +1.3% along its normal", "values": {"work_of_separation_J_per_m2": 2.74, "shortest_distance_across_A": 2.62, "contact_potential_eV": -1.92}, "standard_errors": {"work_of_separation_J_per_m2": 0.02, "contact_potential_eV": 0.06}, "definitions": {"work_of_separation_J_per_m2": "The energy to part the interface into two relaxed slabs, with the film still strained.", "shortest_distance_across_A": "The shortest distance between an atom of the substrate and one of the film.", "contact_potential_eV": "The film's work function less the substrate's, on the bare faces that join.", "standard_errors": "Rough allowances for tied endings, a field in a slab, charge in r²SCAN's bands or a semimetal's gap on the k-mesh. They aren't statistical, and leave out the method's own error."}, "search": ["the learned potential PET-MAD, with D3's dispersion, relaxed 30 placings of 3 pairs of endings, and has a work of separation of 2.25 J/m² for this one", "Ir₃Ge₇ ends, before relaxing and in one cell of its face, in Ge, IrGe₄ at 0.7 Å, Ir₄Ge₄ at 2.2 Å (the cut goes through a plane of Ge₂, and leaves it partly filled, with Ge)", "HfN ends, before relaxing and in one cell of its face, in HfN, HfN at 2.3 Å"], "other_endings": ["in the same DFT with Ir₃Ge₇ ending in IrGe₄, Ir₄Ge₄ at 1.5 Å, IrGe₄ at 2.9 Å, which ranks 0.13 J/m² behind: contact potential −2.04 eV and work of separation 2.71 J/m², with a bare work function of 4.69 eV for Ir₃Ge₇ and Hf–Ir nearest across (its joined cell's furthest atom, of Ge, moved 1.02 Å)", "in the same DFT with Ir₃Ge₇ ending in Ge₂, IrGe₄ at 0.7 Å, Ir₄Ge₄ at 2.2 Å, which ranks 0.13 J/m² behind: contact potential −1.83 eV and work of separation 2.58 J/m², with a bare work function of 4.49 eV for Ir₃Ge₇ and Hf–Ge nearest across (its joined cell's furthest atom, of Ge, moved 1.54 Å; less sure, for a rearranged joined cell and a rearranged bare slab)", "another pair of endings ties with the first, in this ranking or in the potential's alone, so its values could have come first"], "bonding": "shortest distance across 2.62 Å (Hf–Ge, the film's atom first); contacts within 1.17 times their covalent radii and 0.7 Å of both atoms' shortest: Hf–Ge 22.6 per nm² at 2.62–3.44 Å, Hf–Ir 5.3 per nm² at 2.65–3.33 Å", "structure": {"cell_A": [[8.674, 0.0, 0.0], [0.0, 8.674, 0.0], [0.0, 0.0, 40.32]], "symbols": "Ge Ge Ge Ge Ge Ir Ir Ir Ir Ir Ge Ge Ge Ge Ir Ge Ge Ge Ge Ge Ge Ge Ge Ge Ge Ir Ir Ir Ir Ir Ge Ge Ge Ge Ir Ge Ge Ge Ge Ge Ge Ge Ge Ge Ge Ir Ir Ir Ir Ir Ge Ge Ge Ge Ir Ge Ge Ge Ge Ge Hf N Hf N Hf N Hf N Hf N Hf N Hf N Hf N Hf N Hf N Hf N Hf N Hf N Hf N Hf N Hf N Hf N Hf N Hf N Hf N Hf N Hf N Hf N Hf N Hf N Hf N Hf N Hf N Hf N Hf N Hf N Hf N Hf N Hf N Hf N Hf N Hf N Hf N Hf N Hf N Hf N Hf N Hf N Hf N Hf N Hf N Hf N Hf N", "substrate_atoms": 60, "positions_from_the_learned_potential_A": [[8.18, 4.31, 6.78], [1.31, 7.27, 7.6], [7.23, 1.35, 7.59], [7.21, 7.25, 7.6], [1.31, 1.34, 7.59], [4.13, 4.26, 8.06], [8.57, 2.92, 9.16], [8.58, 5.71, 9.16], [5.67, 8.64, 9.14], [2.88, 8.64, 9.16], [4.23, 1.9, 8.36], [4.23, 6.63, 8.57], [1.76, 4.3, 8.02], [6.48, 4.3, 8.84], [4.41, 4.36, 10.57], [7.15, 1.43, 10.5], [1.42, 7.15, 10.48], [1.43, 1.48, 10.47], [7.17, 7.21, 10.51], [4.29, 8.67, 11.23], [0.02, 4.32, 11.23], [5.77, 2.9, 11.96], [2.92, 5.75, 11.92], [2.93, 2.92, 11.9], [5.78, 5.78, 11.97], [8.67, 8.67, 12.02], [4.34, 7.29, 13.4], [4.34, 1.39, 13.4], [1.39, 4.34, 13.4], [7.29, 4.34, 13.4], [0.0, 6.51, 13.4], [0.0, 2.17, 13.4], [6.51, 0.0, 13.4], [2.17, 0.0, 13.4], [0.03, 8.67, 14.8], [2.88, 5.8, 14.86], [5.74, 2.91, 14.82], [5.77, 5.79, 14.8], [2.93, 2.92, 14.9], [0.08, 4.33, 15.55], [4.29, 0.03, 15.63], [1.46, 7.19, 16.36], [7.17, 1.39, 16.23], [7.23, 7.16, 16.25], [1.55, 1.38, 16.32], [4.34, 4.44, 16.28], [0.03, 2.86, 17.56], [8.63, 5.68, 17.68], [5.72, 8.57, 17.6], [2.9, 8.6, 17.88], [4.5, 1.73, 18.93], [4.33, 6.48, 18.01], [2.21, 4.22, 18.06], [6.51, 4.1, 17.4], [4.54, 4.2, 19.04], [7.28, 1.4, 19.01], [1.35, 7.15, 19.23], [1.39, 1.48, 19.21], [7.27, 7.39, 19.13], [6.91, 4.87, 19.68], [3.85, 2.36, 33.29], [3.85, 4.53, 33.54], [3.84, 4.53, 31.11], [3.84, 2.36, 31.11], [3.84, 2.36, 28.82], [3.84, 4.53, 28.82], [3.84, 4.53, 26.53], [3.84, 2.36, 26.53], [3.86, 2.35, 24.19], [3.84, 4.53, 24.2], [3.85, 4.53, 21.54], [3.85, 2.32, 22.01], [8.18, 2.36, 33.29], [8.18, 4.53, 33.54], [8.18, 4.53, 31.11], [8.18, 2.36, 31.11], [8.18, 2.36, 28.82], [8.18, 4.53, 28.82], [8.18, 4.53, 26.5], [8.18, 2.36, 26.55], [8.16, 2.34, 24.24], [8.16, 4.52, 24.19], [8.17, 4.51, 22.0], [8.13, 2.33, 22.01], [1.68, 0.2, 33.29], [1.68, 2.36, 33.54], [1.67, 2.36, 31.11], [1.68, 0.19, 31.11], [1.67, 0.19, 28.82], [1.67, 2.36, 28.82], [1.67, 2.36, 26.5], [1.68, 0.19, 26.56], [1.68, 0.19, 24.25], [1.68, 2.35, 24.16], [1.66, 2.33, 21.93], [1.73, 0.18, 22.06], [3.85, 6.7, 33.29], [3.85, 0.2, 33.54], [3.84, 0.19, 31.11], [3.84, 6.7, 31.11], [3.84, 6.7, 28.82], [3.84, 0.19, 28.82], [3.85, 0.19, 26.55], [3.84, 6.7, 26.53], [3.85, 6.71, 24.21], [3.85, 0.2, 24.25], [3.82, 0.23, 21.26], [3.87, 6.74, 21.92], [6.01, 0.2, 33.29], [6.01, 2.36, 33.54], [6.01, 2.36, 31.11], [6.01, 0.19, 31.11], [6.01, 0.19, 28.82], [6.01, 2.36, 28.82], [6.01, 2.36, 26.55], [6.01, 0.19, 26.5], [6.0, 0.22, 24.11], [6.0, 2.35, 24.26], [5.98, 2.4, 21.32], [5.96, 0.23, 21.92], [8.18, 6.7, 33.29], [8.18, 0.2, 33.54], [8.18, 0.19, 31.11], [8.18, 6.7, 31.11], [8.18, 6.7, 28.82], [8.18, 0.19, 28.82], [8.18, 0.19, 26.53], [8.18, 6.7, 26.58], [8.18, 6.72, 24.28], [8.17, 0.2, 24.18], [8.22, 0.19, 21.42], [8.21, 6.73, 22.09], [1.68, 4.53, 33.29], [1.68, 6.7, 33.54], [1.67, 6.7, 31.11], [1.68, 4.53, 31.11], [1.67, 4.53, 28.82], [1.67, 6.7, 28.82], [1.68, 6.7, 26.5], [1.67, 4.53, 26.56], [1.69, 4.53, 24.27], [1.69, 6.7, 24.19], [1.68, 6.7, 21.94], [1.68, 4.51, 21.95], [6.01, 4.53, 33.29], [6.01, 6.7, 33.54], [6.01, 6.7, 31.11], [6.01, 4.53, 31.11], [6.01, 4.53, 28.82], [6.01, 6.7, 28.82], [6.01, 6.7, 26.51], [6.01, 4.53, 26.58], [5.98, 4.52, 24.28], [6.01, 6.72, 24.12], [6.05, 6.71, 21.8], [5.93, 4.49, 22.15]], "relaxed_positions_A": [[8.18, 4.31, 6.78], [1.31, 7.27, 7.6], [7.23, 1.35, 7.59], [7.21, 7.25, 7.6], [1.31, 1.34, 7.59], [4.13, 4.26, 8.06], [8.57, 2.92, 9.16], [8.58, 5.71, 9.16], [5.67, 8.64, 9.14], [2.88, 8.64, 9.16], [4.23, 1.9, 8.36], [4.23, 6.63, 8.57], [1.76, 4.3, 8.02], [6.48, 4.3, 8.84], [4.41, 4.36, 10.57], [7.15, 1.43, 10.5], [1.42, 7.15, 10.48], [1.43, 1.48, 10.47], [7.17, 7.21, 10.51], [4.29, 8.67, 11.23], [0.02, 4.32, 11.23], [5.77, 2.9, 11.96], [2.92, 5.75, 11.92], [2.93, 2.92, 11.9], [5.78, 5.78, 11.97], [8.67, 8.67, 12.02], [4.34, 7.29, 13.4], [4.34, 1.39, 13.4], [1.39, 4.34, 13.4], [7.29, 4.34, 13.4], [0.0, 6.51, 13.4], [0.0, 2.17, 13.4], [6.51, 0.0, 13.4], [2.17, 0.0, 13.4], [0.04, 8.68, 14.81], [2.91, 5.77, 14.87], [5.73, 2.91, 14.81], [5.74, 5.77, 14.81], [2.91, 2.92, 14.86], [0.06, 4.36, 15.53], [4.32, 0.01, 15.63], [1.54, 7.27, 16.36], [7.23, 1.5, 16.24], [7.21, 7.21, 16.25], [1.53, 1.45, 16.36], [4.31, 4.34, 16.3], [0.04, 3.0, 17.65], [8.71, 5.74, 17.66], [5.76, 8.71, 17.6], [2.95, 8.71, 17.94], [4.55, 1.87, 18.88], [4.55, 6.91, 18.9], [2.34, 4.37, 18.04], [6.5, 4.35, 17.32], [4.62, 4.4, 19.12], [7.35, 1.39, 19.03], [1.44, 7.18, 19.19], [1.45, 1.6, 19.19], [7.37, 7.4, 19.04], [7.25, 4.45, 19.56], [3.81, 2.27, 33.32], [3.81, 4.43, 33.57], [3.8, 4.43, 31.14], [3.8, 2.26, 31.14], [3.8, 2.26, 28.86], [3.8, 4.43, 28.86], [3.8, 4.43, 26.49], [3.81, 2.26, 26.61], [3.83, 2.24, 24.21], [3.79, 4.43, 24.13], [3.83, 4.42, 21.65], [3.82, 2.21, 21.97], [8.14, 2.27, 33.32], [8.14, 4.43, 33.57], [8.14, 4.43, 31.14], [8.14, 2.26, 31.14], [8.14, 2.26, 28.86], [8.14, 4.43, 28.86], [8.14, 4.43, 26.48], [8.13, 2.26, 26.63], [8.11, 2.23, 24.25], [8.14, 4.43, 24.19], [8.13, 4.42, 22.02], [8.12, 2.23, 22.03], [1.64, 0.1, 33.32], [1.64, 2.27, 33.57], [1.63, 2.26, 31.14], [1.64, 0.1, 31.14], [1.63, 0.1, 28.86], [1.63, 2.26, 28.86], [1.63, 2.26, 26.46], [1.64, 0.1, 26.63], [1.65, 0.09, 24.25], [1.64, 2.26, 24.13], [1.64, 2.24, 21.91], [1.69, 0.09, 22.03], [3.81, 6.6, 33.32], [3.81, 0.1, 33.57], [3.8, 0.1, 31.14], [3.8, 6.6, 31.14], [3.8, 6.6, 28.86], [3.8, 0.1, 28.86], [3.8, 0.09, 26.51], [3.81, 6.61, 26.61], [3.83, 6.61, 24.21], [3.82, 0.09, 24.22], [3.8, 0.09, 21.13], [3.82, 6.64, 21.98], [5.97, 0.1, 33.32], [5.97, 2.27, 33.57], [5.97, 2.26, 31.14], [5.97, 0.1, 31.14], [5.97, 0.1, 28.86], [5.97, 2.26, 28.86], [5.97, 2.26, 26.52], [5.97, 0.1, 26.58], [5.95, 0.09, 24.0], [5.97, 2.24, 24.2], [5.96, 2.34, 21.29], [5.93, 0.09, 21.84], [8.14, 6.6, 33.32], [8.14, 0.1, 33.57], [8.14, 0.1, 31.14], [8.14, 6.6, 31.14], [8.14, 6.6, 28.86], [8.14, 0.1, 28.86], [8.14, 0.09, 26.5], [8.13, 6.61, 26.63], [8.11, 6.63, 24.25], [8.12, 0.09, 24.13], [8.16, 0.09, 21.45], [8.12, 6.62, 22.04], [1.64, 4.43, 33.32], [1.64, 6.6, 33.57], [1.63, 6.6, 31.14], [1.64, 4.43, 31.14], [1.63, 4.43, 28.86], [1.63, 6.6, 28.86], [1.63, 6.6, 26.46], [1.63, 4.43, 26.65], [1.66, 4.43, 24.28], [1.64, 6.6, 24.14], [1.64, 6.61, 21.92], [1.64, 4.42, 21.98], [5.97, 4.43, 33.32], [5.97, 6.6, 33.57], [5.97, 6.6, 31.14], [5.97, 4.43, 31.14], [5.97, 4.43, 28.86], [5.97, 6.6, 28.86], [5.97, 6.6, 26.51], [5.97, 4.43, 26.65], [5.94, 4.43, 24.27], [5.97, 6.62, 24.19], [5.97, 6.51, 21.31], [5.95, 4.42, 22.15]], "largest_force_eV_per_A": 0.057}, "notes_on_the_results": {"warnings": ["The joined cell has rearranged, moving an atom of Ge in Ir₃Ge₇ by 1.5 Å, and another search could end elsewhere.", "Alone, the slab of Ir₃Ge₇ has rearranged, moving an atom of Ge by 3.3 Å. Its bare levels are that slab's, and the work is measured against it."]}, "run_times": ["structure search with the learned potential PET-MAD and D3 (156 atoms): 535 s on 16 vCPUs (AMD EPYC).", "r²SCAN+rVV10 relaxation of a slab in our DFT code, 6 runs (60 to 156 atoms): 103 to 989 s each on 16 vCPUs (AMD EPYC, Intel Xeon).", "r²SCAN+rVV10 single point of a slab in our DFT code, 6 runs (60 to 156 atoms): 83 to 806 s each on 16 vCPUs (Intel Xeon).", "r²SCAN+rVV10 relaxation of a slab in our DFT code (96 atoms): 1,650 s on 16 vCPUs (Intel Xeon).", "r²SCAN+rVV10 single point of a slab in our DFT code (96 atoms): 1,020 s on 16 vCPUs (Intel Xeon)."]}